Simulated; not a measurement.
{"material": "P4/mmm TiAl(001) on I4₁/amd YSi₂(001)", "family": "joints between two conductors", "design": {"substrate": "YSi2", "film": "TiAl", "fit": 1}, "method": "One abrupt interface between two stoichiometric slabs in vacuum, at 0 K, with the film strained to the substrate. Indices are on the axes of each space group's standard setting. Each crystal was relaxed beforehand in r²SCAN+rVV10 in VASP. The learned potential PET-MAD ranked its faces and endings, and with D3 chose the arrangement, and but for magnetic metals and some other magnets set the film's thinning and inner displacements and each slab's far face, which DFT holds as they are. r²SCAN+rVV10 in our DFT code (PAW, 480 eV, dipole correction) relaxed up to 6 Å on each side of the interface, and the same atoms of each slab alone, for up to three pairs of endings. The values are those of the pair with the highest work of separation less the cost of its two cuts, which is the potential's less what the bare slabs gain in DFT.", "check_against_measurements": {"summary": "The works were compared with published values for 30 pairs. The 6 pairs of solid elements, whose values rest on estimated surface energies, were 0.27 J/m² off (root mean square), but the 24 of a metal on a carbide, nitride or boride, mostly measured as liquid drops and then raised by 28% (the median by which the solid metals' calculated surface energies exceed their liquids' measured surface tensions), were 1.3 J/m² too high on average, and their differences hardly beat predicting none (1.15 against 1.26 J/m²). The work functions of 41 faces, nearly all of elements, were 0.31 eV off, and 0.11 eV too low on average. Works between other compounds, and the distance, are unchecked. About a fifth of the library was added after this comparison: most of its magnets, ordered alloys and semimetals, every crystal of over 24 atoms, and those with Pr, Nd or a noble gas.", "properties": {"work of separation": {"bar": "missed, with an error in a change of 1.18 J/m², against a bar of 0.45 and 1.44 for predicting no change", "least_change_taken_as_resolved": "1.45 J/m²"}, "contact potential": {"bar": "missed, with an error in a change of 0.41 eV, against a bar of 0.30 and 0.82 for predicting no change", "least_change_taken_as_resolved": "0.45 eV"}}}, "warnings": ["Nothing tests how far the two crystals would react in time, or whether this interface could be grown. Other faces, endings or oxygen contents can give very different values."], "substrate": {"formula": "YSi2", "space_group": "I4_1/amd", "lattice_lengths_A": [3.953, 3.953, 14.593], "face": "(001)", "cells_in_the_ending": 1, "outer_planes_before_relaxing": "Si, Y at 1.2 Å, Si at 2.4 Å", "on_the_relaxed_bare_face": "each element's outermost atom lies at a depth of 0.0 Å for Si and 1.1 Å for Y", "bare_work_function_eV": 4.48}, "film": {"formula": "TiAl", "space_group": "P4/mmm", "lattice_lengths_A": [2.806, 2.806, 4.061], "face": "(001)", "cells_in_the_ending": 1, "outer_planes_before_relaxing": "Ti, Al at 2.0 Å", "on_the_relaxed_bare_face": "each element's outermost atom lies at a depth of 0.0 Å for Ti and 1.9 Å for Al", "note": "The lattice lengths are the unstrained crystal's, and the bare levels the strained film's.", "bare_work_function_eV": 4.72}, "fit": "2 cells of TiAl(001) on 1 of YSi₂(001), with [1-10] along [010], in 15.6 Å² and 24 atoms; the film is strained by −0.4% and −0.4% in the plane and +0.6% along its normal", "values": {"work_of_separation_J_per_m2": 4.79, "shortest_distance_across_A": 2.58, "contact_potential_eV": 0.24}, "standard_errors": {}, "definitions": {"work_of_separation_J_per_m2": "The energy to part the interface into two relaxed slabs, with the film still strained.", "shortest_distance_across_A": "The shortest distance between an atom of the substrate and one of the film.", "contact_potential_eV": "The film's work function less the substrate's, on the bare faces that join."}, "search": ["the learned potential PET-MAD, with D3's dispersion, relaxed 32 placings of 2 pairs of endings, and has a work of separation of 4.96 J/m² for this one", "YSi₂ ends, before relaxing and in one cell of its face, in Si, Y at 1.2 Å, Si at 2.4 Å", "TiAl ends, before relaxing and in one cell of its face, in Ti, Al at 2.0 Å"], "other_endings": [], "bonding": "shortest distance across 2.58 Å (Ti–Si, the film's atom first); contacts within 1.17 times their covalent radii and 0.7 Å of both atoms' shortest: Ti–Si 25.6 per nm² at 2.58–2.59 Å", "structure": {"cell_A": [[3.953, 0.0, 0.0], [0.0, 3.953, 0.0], [0.0, 0.0, 38.4]], "symbols": "Si Y Si Si Y Si Si Y Si Si Y Si Al Ti Al Ti Al Ti Al Ti Al Ti Al Ti", "substrate_atoms": 12, "positions_from_the_learned_potential_A": [[1.98, 3.95, 6.86], [0.0, 1.97, 7.95], [1.98, 3.95, 9.14], [1.98, 1.97, 10.39], [3.95, 3.95, 11.58], [1.98, 1.98, 12.7], [0.0, 1.98, 13.95], [1.98, 3.95, 15.1], [0.0, 1.97, 16.29], [3.94, 3.95, 17.49], [1.97, 1.97, 18.65], [3.95, 0.0, 19.86], [1.98, 1.98, 31.54], [1.98, 3.95, 29.62], [1.98, 1.97, 27.57], [1.98, 3.95, 25.54], [1.98, 1.98, 23.51], [1.98, 0.0, 21.51], [0.0, 3.95, 31.54], [0.0, 1.97, 29.62], [0.0, 3.95, 27.57], [0.0, 1.98, 25.54], [3.95, 3.95, 23.52], [3.95, 1.98, 21.5]], "relaxed_positions_A": [[1.98, 3.95, 6.86], [0.0, 1.97, 7.95], [1.98, 3.95, 9.14], [1.98, 1.97, 10.39], [3.95, 3.95, 11.58], [1.98, 1.98, 12.7], [0.0, 1.98, 13.95], [1.98, 3.95, 15.17], [-0.0, 1.98, 16.33], [3.95, 3.95, 17.58], [1.98, 1.98, 18.73], [3.95, -0.0, 19.93], [1.98, 1.98, 31.63], [1.98, 3.95, 29.7], [1.98, 1.98, 27.65], [1.98, 3.95, 25.62], [1.98, 1.98, 23.6], [1.98, -0.0, 21.6], [-0.0, 3.95, 31.63], [0.0, 1.98, 29.7], [-0.0, 3.95, 27.65], [-0.0, 1.98, 25.63], [3.95, 3.95, 23.62], [3.95, 1.98, 21.59]], "largest_force_eV_per_A": 0.018}, "run_times": ["structure search with the learned potential PET-MAD and D3 (24 atoms): 81 s on 16 vCPUs (AMD EPYC).", "r²SCAN+rVV10 relaxation of a slab in our DFT code, 3 runs (12 to 24 atoms): 24 to 38 s each on 16 vCPUs (Intel Xeon).", "r²SCAN+rVV10 single point of a slab in our DFT code, 3 runs (12 to 24 atoms): 9 to 24 s each on 16 vCPUs (Intel Xeon)."]}